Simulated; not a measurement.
{"material": "amorphous Zr₀.₈Ta₀.₂O₂.₁ on Si₃Ge", "family": "amorphous insulators on silicon, germanium and other cubic channels", "design": {"channel": "Si3Ge", "host": "Zr", "guest": "Ta", "share": 0.2, "nitrogen": 0}, "what": "one periodic stack of amorphous Zr₀.₈Ta₀.₂O₂.₁ and Si₃Ge(001), with two interfaces", "formula": "Ta8Zr32Ge24O100Si64", "method": "A stack is periodic, with two abrupt interfaces on Si₃Ge(001), and has no native oxide, interlayer, hydrogen or fixed charge. The insulator has just enough extra anions to take the electrons of the faces' cut bonds. The channel is an unstrained, ordered cell of eight atoms, and not a random alloy. The insulator was melted and quenched between the faces by the learned potential PET-MAD, with every mass set to 25 u, under restraints that keep the channel whole, its back bonds free of anions, the anions apart and the film unpolarised. Then r²SCAN relaxed it for up to about eight steps at one k-point, with the channel's inner planes held, and lined up the two sides by the potentials at their atoms. The insulator's edges are medians over 6 cells of the glass alone, which PET-MAD quenched and r²SCAN relaxed. They are from PBE0 with 1/ε∞ of exact exchange, in one snapshot of PET-MAD's zero-point and 300 K vibrations. The channel's edges are HSE06's at r²SCAN's lattice, with the valence edge raised as spin–orbit coupling raises r²SCAN's. The code is our DFT code, but for the channel's lattice and spin–orbit shift and the glass's ε∞, which are VASP's.", "check_against_measurements": {"summary": "This method failed its check, against internal photoemission from one group on 12 channels and photoemission from seven groups on silicon. Between channels, a change in the insulator's conduction edge over the channel's valence edge was 0.68 eV off (root mean square), where 0.5 was allowed and predicting no change gives 0.70. A change of insulator was 0.69 eV off for electrons, against 0.64, and 0.87 for holes, against 0.92. Without silica, both were about twice as far off as predicting no change. Against internal photoemission, the conduction edges of insulators other than silica lay 0.5 eV too low on silicon, on average, and 0.5 eV too high on germanium. Barriers for holes were 0.7 eV too high on average, and Al₂O₃'s and HfO₂'s on silicon 0.9 to 2.3 eV too high. Nine of the alloy channels weren't compared, SiGe among them. The channel's gap, which the barrier for electrons subtracts, is unchecked, as are the density, the permittivity and the bonds.", "properties": {}}, "caveats": ["The potential feels no long-range field, and it sets where the ions near the interface end up, and so the interface's dipole. Melting eight pairs again in r²SCAN moved their mean barriers by up to 0.7 eV, and the standard errors leave that out.", "A stack has a gap if r²SCAN gives it over 0.3 eV at its one k-point. The others are averaged in, and the mean is unsound if they are the majority.", "By our own rule, a cell is partly crystallised if its cations' strongest Bragg peak is over half a perfect crystal's. Glassy ones have 0.15 to 0.4 of it, and some lie between.", "The hybrid's gaps of these glasses can miss those of real films by about 2 eV either way. Silica's is 9.9 eV against a measured 8.9 (Afanas'ev and Stesmans, 2000)."], "against_photoemission": "This very pair wasn't compared. In the check's ZrO₂ on Si, the insulator's conduction edge over the channel's valence edge is 0.57 eV below the median of 3 series of measurements (whose values span 1.0 eV), and the barrier for holes is 0.30 eV above the median of 3 series of measurements (whose values span 0.6 eV). This design may miss by another amount.", "this_stack": {"electron_barrier_ev": null, "hole_barrier_ev": null, "r2scan_gap_at_one_k_point_ev": 0.88}, "mean_of_all_stacks": {"electron_barrier_ev": null, "hole_barrier_ev": null, "percent_with_a_gap": 100.0}, "partly_crystallised": false, "strongest_bragg_peak_of_the_cations": 0.236, "mean_atom_of_the_channel_faces": {"bonds_to_insulator_anions": 2.062, "bonds_to_insulator_cations": 0.0, "bonds_along_the_face": 0.0, "share_with_under_four_bonds": 0.0}, "largest_force_left_ev_angstrom": 0.112, "quench_ps": 13.8, "structure_from_learned_potential": {"lattice_angstrom": [[10.99, 0.0, 0.0], [0.0, 10.99, 0.0], [0.0, 0.0, 31.772]], "sites_fractional": [["Si", 0.0246, 0.015, 0.4301], ["Si", 0.2267, 0.2271, 0.435], ["Si", 0.9848, 0.4643, 0.4338], ["Si", 0.2632, 0.7712, 0.4316], ["Si", 0.4866, 0.9554, 0.4385], ["Si", 0.7624, 0.2726, 0.4353], ["Si", 0.5388, 0.5181, 0.4399], ["Si", 0.761, 0.7088, 0.4394], ["Ge", 0.1257, 0.3636, 0.3886], ["Si", 0.3867, 0.1218, 0.397], ["Ge", 0.1271, 0.8737, 0.3861], ["Si", 0.383, 0.6221, 0.3961], ["Ge", 0.625, 0.3765, 0.3901], ["Si", 0.8716, 0.1251, 0.3931], ["Ge", 0.6361, 0.8565, 0.3954], ["Si", 0.8864, 0.6139, 0.3898], ["Si", 0.9939, 0.2446, 0.3459], ["Ge", 0.2582, 0.0074, 0.3467], ["Si", 0.9991, 0.7469, 0.3459], ["Ge", 0.2544, 0.5015, 0.3487], ["Si", 0.4983, 0.2476, 0.3486], ["Ge", 0.7483, 0.9968, 0.3489], ["Si", 0.5012, 0.7453, 0.3485], ["Ge", 0.7521, 0.5002, 0.3454], ["Si", 0.1236, 0.1264, 0.3027], ["Si", 0.3764, 0.3736, 0.3027], ["Si", 0.1236, 0.6264, 0.3027], ["Si", 0.3764, 0.8736, 0.3027], ["Si", 0.6236, 0.1264, 0.3027], ["Si", 0.8764, 0.3736, 0.3027], ["Si", 0.6236, 0.6264, 0.3027], ["Si", 0.8764, 0.8736, 0.3027], ["Si", 0.9986, 0.0014, 0.2604], ["Si", 0.2514, 0.2486, 0.2604], ["Si", 0.9986, 0.5014, 0.2604], ["Si", 0.2514, 0.7486, 0.2604], ["Si", 0.4986, 0.0014, 0.2604], ["Si", 0.7514, 0.2486, 0.2604], ["Si", 0.4986, 0.5014, 0.2604], ["Si", 0.7514, 0.7486, 0.2604], ["Ge", 0.1236, 0.3736, 0.2171], ["Si", 0.3764, 0.1264, 0.2171], ["Ge", 0.1236, 0.8736, 0.2171], ["Si", 0.3764, 0.6264, 0.2171], ["Ge", 0.6236, 0.3736, 0.2171], ["Si", 0.8764, 0.1264, 0.2171], ["Ge", 0.6236, 0.8736, 0.2171], ["Si", 0.8764, 0.6264, 0.2171], ["Si", 0.9986, 0.2486, 0.1729], ["Ge", 0.2514, 0.0014, 0.1729], ["Si", 0.9986, 0.7486, 0.1729], ["Ge", 0.2514, 0.5014, 0.1729], ["Si", 0.4986, 0.2486, 0.1729], ["Ge", 0.7514, 0.0014, 0.1729], ["Si", 0.4986, 0.7486, 0.1729], ["Ge", 0.7514, 0.5014, 0.1729], ["Si", 0.1236, 0.1264, 0.1297], ["Si", 0.3764, 0.3736, 0.1297], ["Si", 0.1236, 0.6264, 0.1297], ["Si", 0.3764, 0.8736, 0.1297], ["Si", 0.6236, 0.1264, 0.1297], ["Si", 0.8764, 0.3736, 0.1297], ["Si", 0.6236, 0.6264, 0.1297], ["Si", 0.8764, 0.8736, 0.1297], ["Si", 0.994, 0.004, 0.0866], ["Si", 0.2517, 0.2527, 0.0868], ["Si", 0.9938, 0.5039, 0.0856], ["Si", 0.2482, 0.7523, 0.0864], ["Si", 0.4975, 0.0018, 0.0853], ["Si", 0.7524, 0.2508, 0.0879], ["Si", 0.4929, 0.5056, 0.0867], ["Si", 0.7515, 0.7509, 0.0858], ["Ge", 0.1247, 0.3797, 0.0437], ["Si", 0.3758, 0.1335, 0.0419], ["Ge", 0.1099, 0.8669, 0.0428], ["Si", 0.3798, 0.6405, 0.0421], ["Ge", 0.6177, 0.3723, 0.0466], ["Si", 0.8909, 0.1481, 0.0445], ["Ge", 0.6305, 0.8788, 0.0416], ["Si", 0.8703, 0.6277, 0.0396], ["Si", 0.0455, 0.2535, 0.99], ["Ge", 0.22, 0.0211, 0.0032], ["Si", 0.0073, 0.7294, 0.9941], ["Ge", 0.235, 0.5306, 0.9978], ["Si", 0.5254, 0.2331, 0.9992], ["Ge", 0.7485, 0.0349, 0.0012], ["Si", 0.5182, 0.7463, 0.9968], ["Ge", 0.7132, 0.5189, 0.9987], ["O", 0.9947, 0.3951, 0.5741], ["Zr", 0.7184, 0.3841, 0.7141], ["Zr", 0.8165, 0.4247, 0.6092], ["Zr", 0.0186, 0.2906, 0.8172], ["O", 0.1064, 0.4444, 0.6424], ["O", 0.0819, 0.1037, 0.9848], ["O", 0.3994, 0.3962, 0.7839], ["O", 0.9035, 0.5298, 0.8948], ["Zr", 0.6116, 0.6307, 0.8439], ["Zr", 0.9705, 0.8138, 0.6963], ["O", 0.8734, 0.3694, 0.4449], ["O", 0.867, 0.6052, 0.6098], ["O", 0.5536, 0.9669, 0.4839], ["O", 0.5425, 0.0112, 0.8894], ["O", 0.462, 0.8269, 0.9592], ["Zr", 0.3383, 0.2778, 0.8404], ["O", 0.5045, 0.9131, 0.8101], ["O", 0.1061, 0.9404, 0.6778], ["O", 0.3939, 0.1577, 0.7918], ["O", 0.2495, 0.4265, 0.8605], ["O", 0.9996, 0.1963, 0.5154], ["O", 0.9307, 0.7676, 0.7599], ["O", 0.6376, 0.1013, 0.5987], ["O", 0.7946, 0.6473, 0.8182], ["O", 0.5979, 0.8588, 0.7309], ["O", 0.7998, 0.1909, 0.71], ["Zr", 0.6037, 0.0014, 0.5427], ["O", 0.6407, 0.327, 0.7701], ["O", 0.6238, 0.1305, 0.9847], ["Ta", 0.2873, 0.5736, 0.8873], ["O", 0.9237, 0.2897, 0.9639], ["O", 0.1797, 0.1861, 0.8188], ["Zr", 0.027, 0.7407, 0.5052], ["O", 0.2897, 0.6407, 0.8224], ["Zr", 0.2684, 0.072, 0.6836], ["O", 0.6774, 0.3254, 0.6489], ["Zr", 0.7002, 0.0253, 0.738], ["O", 0.4855, 0.3171, 0.9598], ["O", 0.3278, 0.2365, 0.7101], ["O", 0.6041, 0.6337, 0.9809], ["O", 0.1618, 0.0792, 0.7432], ["O", 0.2096, 0.2723, 0.5688], ["O", 0.7902, 0.7577, 0.689], ["O", 0.1929, 0.5094, 0.7392], ["O", 0.7254, 0.4522, 0.9474], ["O", 0.5609, 0.137, 0.7277], ["Zr", 0.7199, 0.7242, 0.6299], ["Zr", 0.3334, 0.5617, 0.7693], ["O", 0.4306, 0.1293, 0.6445], ["O", 0.1027, 0.948, 0.8087], ["O", 0.27, 0.0073, 0.949], ["Zr", 0.8625, 0.349, 0.908], ["O", 0.9856, 0.9565, 0.4761], ["O", 0.4418, 0.9792, 0.5775], ["O", 0.54, 0.677, 0.7868], ["O", 0.4685, 0.5565, 0.8837], ["Ta", 0.9123, 0.91, 0.9106], ["O", 0.8865, 0.2471, 0.6212], ["Zr", 0.075, 0.2481, 0.6145], ["O", 0.7926, 0.0223, 0.533], ["O", 0.7044, 0.2624, 0.8996], ["O", 0.6453, 0.7912, 0.8695], ["O", 0.3743, 0.702, 0.7246], ["Zr", 0.3897, 0.9253, 0.9107], ["Zr", 0.5109, 0.4339, 0.6371], ["O", 0.0897, 0.2111, 0.6771], ["O", 0.5106, 0.3012, 0.8592], ["Zr", 0.5272, 0.9561, 0.635], ["Ta", 0.4486, 0.8376, 0.7601], ["Zr", 0.9234, 0.9326, 0.8018], ["Ta", 0.2588, 0.0313, 0.7907], ["O", 0.8543, 0.7305, 0.4792], ["O", 0.648, 0.5511, 0.6262], ["O", 0.3552, 0.9123, 0.6602], ["Ta", 0.957, 0.0378, 0.532], ["O", 0.0524, 0.8861, 0.5472], ["O", 0.5072, 0.4459, 0.4835], ["O", 0.1315, 0.1132, 0.4412], ["O", 0.7119, 0.3865, 0.5604], ["O", 0.0275, 0.262, 0.8835], ["Ta", 0.9528, 0.6094, 0.848], ["O", 0.1996, 0.7454, 0.6222], ["O", 0.873, 0.4338, 0.6807], ["O", 0.0041, 0.3241, 0.7501], ["O", 0.9621, 0.8136, 0.6291], ["O", 0.0381, 0.6422, 0.6854], ["O", 0.3688, 0.9823, 0.7382], ["Ta", 0.4599, 0.2678, 0.7435], ["Zr", 0.6768, 0.2797, 0.8302], ["Zr", 0.7452, 0.7173, 0.7549], ["O", 0.6474, 0.6169, 0.4521], ["O", 0.8134, 0.9863, 0.9503], ["O", 0.464, 0.3371, 0.5862], ["Zr", 0.1566, 0.1599, 0.9154], ["O", 0.9772, 0.7988, 0.8529], ["O", 0.3169, 0.1899, 0.8936], ["Zr", 0.3573, 0.7217, 0.66], ["O", 0.2839, 0.9697, 0.8558], ["O", 0.9543, 0.78, 0.949], ["O", 0.0185, 0.4881, 0.8159], ["O", 0.2853, 0.5267, 0.9436], ["Zr", 0.0507, 0.4573, 0.7022], ["O", 0.0668, 0.6402, 0.5534], ["O", 0.5339, 0.7641, 0.6488], ["O", 0.4967, 0.1637, 0.5327], ["O", 0.115, 0.635, 0.9845], ["O", 0.8204, 0.9695, 0.8615], ["O", 0.2133, 0.0864, 0.6187], ["O", 0.523, 0.3932, 0.7023], ["O", 0.0424, 0.4936, 0.4805], ["O", 0.8507, 0.3191, 0.8386], ["Zr", 0.3765, 0.1672, 0.5852], ["O", 0.6628, 0.8595, 0.5909], ["Zr", 0.5815, 0.3251, 0.5236], ["O", 0.6748, 0.4685, 0.8593], ["Zr", 0.5719, 0.398, 0.9113], ["O", 0.1588, 0.2928, 0.9579], ["O", 0.6903, 0.2478, 0.4792], ["O", 0.3136, 0.7629, 0.8923], ["Zr", 0.1092, 0.9159, 0.6131], ["O", 0.2831, 0.8443, 0.7884], ["O", 0.9443, 0.1244, 0.7922], ["O", 0.7405, 0.8934, 0.7887], ["O", 0.2314, 0.296, 0.4803], ["O", 0.0482, 0.9976, 0.9051], ["Ta", 0.6401, 0.9553, 0.8458], ["Zr", 0.0535, 0.6168, 0.6155], ["O", 0.3663, 0.8693, 0.4473], ["Zr", 0.9868, 0.1506, 0.728], ["O", 0.3772, 0.5501, 0.6431], ["Zr", 0.0958, 0.3506, 0.5208], ["O", 0.1756, 0.7336, 0.4708], ["O", 0.7243, 0.5504, 0.7365], ["O", 0.6863, 0.9989, 0.6723], ["O", 0.1216, 0.6418, 0.8752], ["Zr", 0.7452, 0.1565, 0.6438], ["O", 0.8956, 0.9792, 0.7305], ["Zr", 0.1906, 0.8057, 0.8438], ["O", 0.999, 0.0681, 0.5906], ["O", 0.6704, 0.1023, 0.8106]]}, "structure_after_r2scan": {"lattice_angstrom": [[10.99, 0.0, 0.0], [0.0, 10.99, 0.0], [0.0, 0.0, 31.772]], "sites_fractional": [["Si", 0.0265, 0.017, 0.4266], ["Si", 0.2262, 0.2262, 0.4331], ["Si", 0.9833, 0.4678, 0.4325], ["Si", 0.2633, 0.7704, 0.4309], ["Si", 0.4835, 0.9568, 0.4367], ["Si", 0.7669, 0.2733, 0.4344], ["Si", 0.5382, 0.5182, 0.4382], ["Si", 0.7591, 0.7086, 0.4379], ["Ge", 0.1258, 0.3659, 0.3885], ["Si", 0.3883, 0.1237, 0.3968], ["Ge", 0.1276, 0.8714, 0.3852], ["Si", 0.3832, 0.6219, 0.3961], ["Ge", 0.6267, 0.3762, 0.39], ["Si", 0.8732, 0.1269, 0.3919], ["Ge", 0.6357, 0.8585, 0.3953], ["Si", 0.8855, 0.6159, 0.3892], ["Si", 0.995, 0.2467, 0.3454], ["Ge", 0.2593, 0.008, 0.3463], ["Si", 0.9989, 0.7466, 0.345], ["Ge", 0.2551, 0.5027, 0.348], ["Si", 0.4995, 0.2479, 0.3479], ["Ge", 0.749, 0.9978, 0.3482], ["Si", 0.5017, 0.7451, 0.3482], ["Ge", 0.7527, 0.5006, 0.3448], ["Si", 0.1236, 0.1264, 0.3027], ["Si", 0.3764, 0.3736, 0.3027], ["Si", 0.1236, 0.6264, 0.3027], ["Si", 0.3764, 0.8736, 0.3027], ["Si", 0.6236, 0.1264, 0.3027], ["Si", 0.8764, 0.3736, 0.3027], ["Si", 0.6236, 0.6264, 0.3027], ["Si", 0.8764, 0.8736, 0.3027], ["Si", 0.9986, 0.0014, 0.2604], ["Si", 0.2514, 0.2486, 0.2604], ["Si", 0.9986, 0.5014, 0.2604], ["Si", 0.2514, 0.7486, 0.2604], ["Si", 0.4986, 0.0014, 0.2604], ["Si", 0.7514, 0.2486, 0.2604], ["Si", 0.4986, 0.5014, 0.2604], ["Si", 0.7514, 0.7486, 0.2604], ["Ge", 0.1236, 0.3736, 0.2171], ["Si", 0.3764, 0.1264, 0.2171], ["Ge", 0.1236, 0.8736, 0.2171], ["Si", 0.3764, 0.6264, 0.2171], ["Ge", 0.6236, 0.3736, 0.2171], ["Si", 0.8764, 0.1264, 0.2171], ["Ge", 0.6236, 0.8736, 0.2171], ["Si", 0.8764, 0.6264, 0.2171], ["Si", 0.9986, 0.2486, 0.1729], ["Ge", 0.2514, 0.0014, 0.1729], ["Si", 0.9986, 0.7486, 0.1729], ["Ge", 0.2514, 0.5014, 0.1729], ["Si", 0.4986, 0.2486, 0.1729], ["Ge", 0.7514, 0.0014, 0.1729], ["Si", 0.4986, 0.7486, 0.1729], ["Ge", 0.7514, 0.5014, 0.1729], ["Si", 0.1236, 0.1264, 0.1297], ["Si", 0.3764, 0.3736, 0.1297], ["Si", 0.1236, 0.6264, 0.1297], ["Si", 0.3764, 0.8736, 0.1297], ["Si", 0.6236, 0.1264, 0.1297], ["Si", 0.8764, 0.3736, 0.1297], ["Si", 0.6236, 0.6264, 0.1297], ["Si", 0.8764, 0.8736, 0.1297], ["Si", 0.9928, 0.0045, 0.0869], ["Si", 0.2492, 0.2546, 0.0868], ["Si", 0.9934, 0.5043, 0.0859], ["Si", 0.247, 0.7526, 0.0864], ["Si", 0.4962, 0.0022, 0.0856], ["Si", 0.7507, 0.2524, 0.088], ["Si", 0.4922, 0.5063, 0.0866], ["Si", 0.749, 0.752, 0.0858], ["Ge", 0.1221, 0.3804, 0.043], ["Si", 0.3727, 0.1332, 0.0422], ["Ge", 0.1078, 0.8668, 0.0426], ["Si", 0.3776, 0.6409, 0.0416], ["Ge", 0.6163, 0.3735, 0.0459], ["Si", 0.8888, 0.1483, 0.0445], ["Ge", 0.6261, 0.8784, 0.0411], ["Si", 0.8671, 0.6267, 0.0398], ["Si", 0.0326, 0.2506, 0.993], ["Ge", 0.2184, 0.0192, 0.004], ["Si", 0.0052, 0.7277, 0.9953], ["Ge", 0.2312, 0.532, 0.9988], ["Si", 0.521, 0.2328, 0.0001], ["Ge", 0.7429, 0.0367, 0.0037], ["Si", 0.5144, 0.7461, 0.9964], ["Ge", 0.71, 0.52, 0.9981], ["O", 0.9816, 0.3744, 0.5722], ["Zr", 0.7117, 0.3804, 0.7147], ["Zr", 0.8155, 0.4155, 0.6088], ["Zr", 0.0113, 0.2835, 0.8167], ["O", 0.0934, 0.4413, 0.6407], ["O", 0.0816, 0.1031, 0.9855], ["O", 0.3906, 0.3888, 0.7833], ["O", 0.8958, 0.5252, 0.893], ["Zr", 0.6017, 0.6219, 0.8418], ["Zr", 0.9669, 0.81, 0.6947], ["O", 0.8767, 0.3699, 0.4462], ["O", 0.8636, 0.5968, 0.6083], ["O", 0.5509, 0.9665, 0.4824], ["O", 0.5342, 0.0042, 0.887], ["O", 0.4586, 0.8246, 0.9575], ["Zr", 0.3301, 0.2692, 0.841], ["O", 0.4989, 0.9052, 0.8078], ["O", 0.1004, 0.9352, 0.6743], ["O", 0.3888, 0.1515, 0.7912], ["O", 0.2454, 0.4194, 0.861], ["O", 0.0006, 0.1857, 0.5127], ["O", 0.9255, 0.7626, 0.7582], ["O", 0.6343, 0.0956, 0.5977], ["O", 0.7877, 0.6427, 0.8163], ["O", 0.5945, 0.8505, 0.7298], ["O", 0.7931, 0.1853, 0.7106], ["Zr", 0.602, 0.9976, 0.5408], ["O", 0.6321, 0.3227, 0.7703], ["O", 0.62, 0.1311, 0.9853], ["Ta", 0.2803, 0.5683, 0.8877], ["O", 0.9145, 0.2838, 0.963], ["O", 0.1737, 0.1803, 0.8159], ["Zr", 0.0272, 0.7091, 0.503], ["O", 0.2815, 0.6324, 0.8207], ["Zr", 0.2627, 0.0648, 0.6818], ["O", 0.6716, 0.3233, 0.6496], ["Zr", 0.6958, 0.0212, 0.7376], ["O", 0.4798, 0.3138, 0.9596], ["O", 0.3224, 0.2277, 0.7091], ["O", 0.6017, 0.6346, 0.9799], ["O", 0.1562, 0.0696, 0.7411], ["O", 0.2031, 0.2673, 0.5669], ["O", 0.7868, 0.7519, 0.6869], ["O", 0.1918, 0.5027, 0.7366], ["O", 0.7188, 0.4516, 0.9461], ["O", 0.5579, 0.1346, 0.727], ["Zr", 0.7165, 0.718, 0.6277], ["Zr", 0.3312, 0.5561, 0.768], ["O", 0.4271, 0.1247, 0.6429], ["O", 0.0982, 0.9407, 0.8069], ["O", 0.2635, 0.0022, 0.9491], ["Zr", 0.8573, 0.3445, 0.9078], ["O", 0.9792, 0.9593, 0.4714], ["O", 0.4388, 0.9759, 0.5758], ["O", 0.5211, 0.6669, 0.7855], ["O", 0.4617, 0.5526, 0.8829], ["Ta", 0.9022, 0.91, 0.9129], ["O", 0.8801, 0.2338, 0.6231], ["Zr", 0.0669, 0.2325, 0.6119], ["O", 0.7879, 0.0172, 0.5305], ["O", 0.6979, 0.2604, 0.8991], ["O", 0.635, 0.7829, 0.867], ["O", 0.3682, 0.6968, 0.7219], ["Zr", 0.3799, 0.9209, 0.9101], ["Zr", 0.5063, 0.4292, 0.6363], ["O", 0.0866, 0.2005, 0.6747], ["O", 0.502, 0.2954, 0.8597], ["Zr", 0.5227, 0.95, 0.633], ["Ta", 0.4433, 0.8299, 0.7579], ["Zr", 0.919, 0.9263, 0.8021], ["Ta", 0.2544, 0.0243, 0.7892], ["O", 0.853, 0.7257, 0.4783], ["O", 0.6431, 0.5468, 0.6256], ["O", 0.3531, 0.9069, 0.6594], ["Ta", 0.9529, 0.0251, 0.5272], ["O", 0.0396, 0.8702, 0.5441], ["O", 0.5076, 0.4461, 0.4825], ["O", 0.1366, 0.1086, 0.4399], ["O", 0.7076, 0.3808, 0.5612], ["O", 0.0212, 0.258, 0.8823], ["Ta", 0.9462, 0.6035, 0.8463], ["O", 0.1969, 0.7424, 0.6198], ["O", 0.8671, 0.4284, 0.6816], ["O", 0.0022, 0.3159, 0.7487], ["O", 0.9588, 0.8046, 0.6274], ["O", 0.036, 0.639, 0.6858], ["O", 0.3652, 0.9776, 0.737], ["Ta", 0.4527, 0.262, 0.7429], ["Zr", 0.668, 0.2727, 0.8305], ["Zr", 0.7431, 0.7144, 0.7529], ["O", 0.6458, 0.617, 0.4512], ["O", 0.8053, 0.9883, 0.9514], ["O", 0.4583, 0.3325, 0.5858], ["Zr", 0.1458, 0.1606, 0.9187], ["O", 0.975, 0.7916, 0.8499], ["O", 0.3048, 0.179, 0.8933], ["Zr", 0.3535, 0.7163, 0.6578], ["O", 0.2817, 0.9609, 0.8523], ["O", 0.9488, 0.7803, 0.9504], ["O", 0.0096, 0.4817, 0.8135], ["O", 0.281, 0.5229, 0.9438], ["Zr", 0.0471, 0.4519, 0.7015], ["O", 0.0713, 0.6197, 0.554], ["O", 0.5295, 0.7585, 0.646], ["O", 0.497, 0.162, 0.5316], ["O", 0.1101, 0.6324, 0.983], ["O", 0.8129, 0.9588, 0.8617], ["O", 0.2116, 0.0779, 0.6162], ["O", 0.5145, 0.3886, 0.7022], ["O", 0.0362, 0.5059, 0.4801], ["O", 0.8426, 0.3103, 0.8375], ["Zr", 0.3741, 0.1629, 0.5835], ["O", 0.659, 0.8544, 0.5891], ["Zr", 0.582, 0.3231, 0.5214], ["O", 0.6661, 0.4619, 0.8573], ["Zr", 0.5655, 0.3944, 0.9118], ["O", 0.1436, 0.2961, 0.9582], ["O", 0.693, 0.2478, 0.4784], ["O", 0.3034, 0.7576, 0.8915], ["Zr", 0.103, 0.9101, 0.6092], ["O", 0.2768, 0.8364, 0.7852], ["O", 0.9387, 0.1163, 0.7912], ["O", 0.7364, 0.8881, 0.7877], ["O", 0.2251, 0.2966, 0.4785], ["O", 0.0352, 0.0007, 0.9064], ["Ta", 0.633, 0.947, 0.8445], ["Zr", 0.0503, 0.6148, 0.6157], ["O", 0.3634, 0.8716, 0.4465], ["Zr", 0.9832, 0.144, 0.7266], ["O", 0.3718, 0.5442, 0.6417], ["Zr", 0.0902, 0.343, 0.5196], ["O", 0.1783, 0.7308, 0.471], ["O", 0.7135, 0.5474, 0.7359], ["O", 0.677, 0.9933, 0.6719], ["O", 0.1147, 0.6326, 0.8736], ["Zr", 0.7332, 0.1526, 0.6446], ["O", 0.8902, 0.9739, 0.7281], ["Zr", 0.1858, 0.7963, 0.8411], ["O", 0.9996, 0.0608, 0.5868], ["O", 0.6641, 0.0953, 0.8096]]}, "definitions": "The barrier for holes is the channel's valence edge less the insulator's, and that for electrons is the insulator's conduction edge less the channel's. By our own rule, the glass's valence edge passes over one filled level for every 20 anions, which in oxides usually puts it 0.2 to 0.7 eV under the highest, and with nitrogen can put it further. Its conduction edge passes over up to as many empty levels that are spread over fewer than ten atoms.", "notes_on_the_results": {"why_null": "On silicon, melts by this potential put the conduction edges of Al₂O₃, AlN and ZrO₂ 0.9 to 1.7 eV below those from internal photoemission. Si₃Ge wasn't compared, but its faces are mostly silicon, so its barriers are left null too where the cations are mostly Al or mostly Zr."}, "run_times": ["r²SCAN and HSE06 on the channel's crystal in our DFT code (8 atoms): 120 s on 16 vCPUs (Intel Xeon).", "melt, quench and vibrations of the glass with PET-MAD, 6 runs (93 atoms): 1,764 to 1,951 s each on 4 vCPUs (AMD EPYC).", "r²SCAN relaxation of the glass in our DFT code, 6 runs (93 atoms): 109 to 373 s each on 16 vCPUs (AMD EPYC, Intel Xeon).", "levels of the glass in our DFT code, once with HSE06 and twice with dielectric-dependent PBE0, 6 runs (93 atoms): 173 to 375 s each on 16 vCPUs (AMD EPYC).", "melt and quench of the insulator on the channel with PET-MAD, 10 runs (228 atoms): 988 to 1,588 s each on 16 vCPUs (AMD EPYC, Intel Xeon).", "r²SCAN relaxation of the stack in our DFT code, 10 runs (228 atoms): 151 to 380 s each on 16 vCPUs (AMD EPYC, Intel Xeon)."]}